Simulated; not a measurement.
{"formula": "V3S4", "space_group": "C2/m", "property": "effective masses", "method": {"name": "HSE06 without spin–orbit coupling or phonons, as the bare bands' conductivity masses, averaged over each edge's carriers at 300 K", "program": "dft"}, "notes": ["The masses are averaged over any magnetic domains, with the moments held in their order, which a real crystal may have lost at 300 K.", "Holes at 300 K, from the DFT code's levels in HSE06, without spin–orbit coupling, which isn't set up here for magnets. The sums are on a k-mesh of 52,416 points, which is filled where there are carriers. HSE06's levels were found at 1,992 distinct points, and give a gap of 0.34 eV.", "HSE06 can open a false gap in a magnetic chalcogenide, pnictide or intermetallic compound of V, Cr, Fe, Co or Ni that is really a metal, or make a real gap far too wide: in one of our tests three times the measured one.", "The remaining notes are on the crystal's structure and ground state.", "r²SCAN can give a metal moments that are too large, or that the real one lacks, and can choose the wrong order.", "r²SCAN's large moments on V made several metals' volumes over 5% too large in our tests."], "caution": "Some of these results are doubtful; see the notes after them.", "structure": {"cell": {"a": 12.697, "b": 3.401, "c": 6.013, "beta": 116.42}, "sites": [["V", "2a", 0, 0, 0], ["V", "4i", 0.2596, 0, 0.2921], ["S", "4i", 0.1165, 0, 0.4458], ["S", "4i", 0.3645, 0, 0.0232]], "relaxed_in": "r²SCAN", "starting_structure": "a measured one from the Crystallography Open Database"}, "values": {"electron_mass_mₑ": 0.74, "electron_mass_in_the_lightest_direction_mₑ": 0.35, "electron_mass_in_the_heaviest_direction_mₑ": 1.7, "electron_density_of_states_mass_mₑ": 1.4, "effective_density_of_conduction_states_at_300_K_per_cm3": 4e+19, "hole_mass_mₑ": 0.42, "hole_mass_in_the_lightest_direction_mₑ": 0.19, "hole_mass_in_the_heaviest_direction_mₑ": 1.1, "hole_density_of_states_mass_mₑ": 0.58, "effective_density_of_valence_states_at_300_K_per_cm3": 1.1e+19}, "ground_state": {"method": "r²SCAN", "program": "dft", "energy_above_hull_meV_per_atom": 0, "magnetic_order": "antiferromagnetic"}, "notes_on_the_results": {"notes": ["Electrons at 300 K, from the DFT code's levels in HSE06, without spin–orbit coupling, which isn't set up here for magnets. The sums are on a k-mesh of 11,424 points, which is filled where there are carriers. HSE06's levels were found at 2,360 distinct points, and give a gap of 0.34 eV.", "Over all their valleys, the conductivity mass is 0.35 mₑ at 20° from the normal to the ab plane, 1.63 at 20° from a and 1.66 along b, with a harmonic mean of 0.74. The density-of-states mass is 1.37 mₑ, and so the complexity factor is 2.5, which is that mass over the conductivity mass's harmonic mean in all three directions, both unrounded, to the power 3/2. Among the calculated states within 0.1 eV of the edge, the next band of its spin lies at least 0.62 eV higher at the same wavevector.", "The magnetic cell is twice as large as the crystal's primitive cell. That folds the bands, so the next band can be the same one, brought from another wavevector.", "The least direct gap is only 0.41 eV. Light masses often go nearly as that gap, and then share HSE06's error in it. Their mean at 300 K can be well above the mass at the edge itself.", "These values aren't quite converged: between two k-meshes the masses differ by up to 7%, and the complexity factors by up to 1%.", "Over all their valleys, the conductivity mass is 0.19 mₑ at 20° from the normal to the ab plane, 0.95 at 20° from a and 1.15 along b, with a harmonic mean of 0.42. The density-of-states mass is 0.58 mₑ, and so the complexity factor is 1.6, which is that mass over the conductivity mass's harmonic mean in all three directions, both unrounded, to the power 3/2. Among the calculated states within 0.1 eV of the edge, the next band of its spin lies at least 0.92 eV lower at the same wavevector.", "These values aren't quite converged: between two k-meshes the masses differ by up to 6%, and the complexity factors by up to 1%.", "The remaining notes are on the crystal's structure and ground state.", "Its volume ends 6% larger than in the measured structure from which it began, which is beyond the usual error.", "In its magnetic order, a distortion strains the crystal by up to 1.0% and shifts atoms by up to 0.02 Å, which is averaged out in the structure that is given.", "The ground state's bands, in r²SCAN, touch or overlap only slightly, and that functional can close a real gap."], "on_the_method": {"known_error": "We have no test on magnets or on so narrow a gap, and in our tests on 15 crystals without moments and with gaps over 1 eV, HSE06's electron masses were typically 10% from the measured ones, while holes' are less sure."}}, "run_times": {"this_property": ["HSE06 single point with band energies, 453 runs (14 atoms, 64 k-points, spin-polarised): from 5.8 min to 25 min (both of those: bands at 9 k-points) on 16 vCPUs, summing to 78 h.", "PBEsol+U single point, 2 runs (14 atoms, 18 k-points, spin-polarised): 7 to 8 s each on 4 vCPUs (AMD EPYC).", "PBEsol+U single point (14 atoms, 18 k-points, spin-polarised): 20 s on 16 vCPUs (AMD EPYC).", "PBEsol+U search for the lowest filling of the orbitals (14 atoms, 18 k-points, spin-polarised, light settings): 65 s on 4 vCPUs (Intel Xeon).", "Together these used 1249 vCPU-hours."]}}